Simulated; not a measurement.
{"formula": "Sc3PtC4", "space_group": "Immm", "property": "electric field gradients and quadrupole couplings", "method": {"name": "r²SCAN", "program": "dft", "known_error": "These runs use's own PAW data, which differ from the ground state's."}, "notes": ["The gradients are for atoms at rest. Vzz is the tensor's principal value of largest size. A coupling is the size of eQVzz/h, for the isotope's tabulated quadrupole moment Q (Stone, IAEA, INDC(NDS)-0833, 2021). A site's number counts its element's sites in the structure's order.", "Spin–orbit coupling is left out, which can move the gradients at and beside Pt. In our tests it moved some heavy elements' by next to nothing, and Bi's in Bi₂Se₃ by over half.", "We haven't compared a gradient at Pt with measurement, so the known error doesn't cover it."], "caution": "Some of these results are doubtful; see the notes after them.", "values": {"sites": {"Sc1": {"Vzz_1e21_V_per_m2": -2.88, "asymmetry": 0.76, "isotope": "45Sc", "quadrupole_coupling_size_MHz": 15.3, "highest_NQR_line_MHz": 3.08}, "Sc2": {"Vzz_1e21_V_per_m2": 2.15, "asymmetry": 0.88, "isotope": "45Sc", "quadrupole_coupling_size_MHz": 11.4, "highest_NQR_line_MHz": 2.24}, "Pt": {"Vzz_1e21_V_per_m2": 2.77, "asymmetry": 0.58, "Vzz_axis": "along a"}, "C": {"Vzz_1e21_V_per_m2": -1.56, "asymmetry": 0.13}}}, "structure": {"cell": {"a": 3.477, "b": 4.469, "c": 12.114}, "sites": [["Sc", "2a", 0, 0, 0], ["Sc", "4j", 0.5, 0, 0.3095], ["Pt", "2c", 0.5, 0.5, 0], ["C", "8l", 0, 0.3367, 0.3716]], "relaxed_in": "r²SCAN", "starting_structure": "a calculated one from the Open Quantum Materials Database"}, "ground_state": {"method": "r²SCAN", "program": "dft", "energy_above_hull_meV_per_atom": 70, "magnetic_order": "none"}, "notes_on_the_results": {"notes": ["At Pt, a coarser mesh of k-points changes the gradient by 6%.", "By Löwdin's projections in the DFT code, Pt's d orbitals hold 8.60 electrons, and dxy + dx²−y² − (dxz + dyz)/2 − dz² is −0.36, with z along the axis of Vzz. These counts move charge from anions to cations, so they compare only between sites with like neighbours, and to about 0.03 electron. A positive imbalance makes Vzz more positive, but uneven p orbitals, which aren't counted, often outweigh it.", "The gradient at Pt is what is left of large parts that cancel.", "At Sc1, Sc2 and C, a coarser mesh of k-points may change the gradient by up to a quarter, or by 0.04 × 10²¹ V/m² where it is small.", "Where the asymmetry is near 1, Vzz's sign and axis say little."]}, "run_times": {"this_property": ["r²SCAN single point with electric field gradients (8 atoms, 4,608 k-points): 60 s on 4 vCPUs (Intel Xeon).", "r²SCAN single point with electric field gradients on a coarser k-mesh as a check (8 atoms, 1,944 k-points): 28 s on 4 vCPUs (Intel Xeon).", "r²SCAN single point (8 atoms, 960 k-points): 19 s on 4 vCPUs (AMD EPYC).", "Together these used 7.1 vCPU-minutes."]}}